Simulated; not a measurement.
{"formula": "YMnO3", "space_group": "Pnma", "property": "refractive index and optical absorption", "method": {"name": "r²SCAN+U by independent particles, moved to HSE06's gap, without excitons, local fields, phonons or spin–orbit coupling", "program": "dft", "known_error": "We have no test on magnets, and in our tests on 54 other crystals with direct gaps over 1.2 eV, it missed the refractive index measured below the gap by 3% on average."}, "notes": ["HSE06 can hold up moments and open a false gap in a compound that is really a metal, as many with one d electron or a mixed valence are.", "The onsets share the error of HSE06's gap. In our tests on 44 magnetic insulators of 3d metals, HSE06 missed the measured gap, mostly an edge of absorption, by 0.7 eV on average, and was usually too wide.", "Coordinates of k are in the reciprocal axes of the conventional cell.", "The remaining notes are on the crystal's structure and ground state.", "A real form can lie above another if it is made at high pressure or temperature. DFT can also misrank two forms, as r²SCAN puts rutile above anatase, and hcp Co above bcc.", "In our tests on oxides, the gap in r²SCAN with a U missed measured ones by 0.5 eV on average, and was about as often too wide as too narrow.", "r²SCAN+U can choose the wrong magnetic order, or give one to a crystal that really has none."], "caution": "Some of these results are doubtful; see the notes after them.", "structure": {"cell": {"a": 5.834, "b": 7.388, "c": 5.278}, "sites": [["Y", "4c", 0.0831, 0.25, 0.4821], ["Mn", "4a", 0, 0, 0], ["O", "4c", 0.4603, 0.25, 0.6146], ["O", "8d", 0.1731, 0.5545, 0.7018]], "relaxed_in": "r²SCAN+U (U = 1.7 eV on Mn)", "starting_structure": "a calculated one from the Materials Project"}, "values": {"refractive_index_at_long_wavelengths": 2.23, "electronic_permittivity": 4.97, "refractive_index_at_589_nm": 2.38, "refractive_index_at_589_nm_by_polarisation": {"along a": 2.38, "along b": 2.27, "along c": 2.49}, "birefringence_at_long_wavelengths": 0.128, "birefringence_at_589_nm": 0.214, "abbe_number": null, "onset_of_direct_absorption_at_1_per_μm_eV": 2.68, "onset_above_band_gap_eV": 0.77, "onset_of_direct_absorption_at_10_per_μm_eV": 2.94, "direct_absorption_at_589_nm_per_μm": 0.019, "efficiency_of_an_ideal_solar_cell_0.5_μm_thick_by_direct_absorption_percent": 6.7}, "measured": ["Measured on YMnO3 (hexagonal, P63cm): refractive index 4 (far infrared, 15 to 50 cm-1, far-infrared transmission)."], "ground_state": {"method": "r²SCAN+U", "program": "dft", "energy_above_hull_meV_per_atom": 7, "magnetic_order": "ferromagnetic"}, "notes_on_the_results": {"notes": ["Every transition is moved up by 1.38 eV, which makes the least direct gap 1.92 eV, as in HSE06. That is also its band gap.", "The transition across r²SCAN+U's least direct gap, at a point near k = (0, 0, 0.21), is forbidden or nearly so: its Kane energy 2|p|²/m is under 0.01 eV. No transition at that point up to 3.0 eV higher has a mean Kane energy of 1 eV.", "Direct absorption that is under 1 per μm, but can still matter in a thick piece, begins at the least direct gap of 1.92 eV.", "Some polarisation reaches 1 per μm at 2.67 eV, and at 2.96 eV all of them do, a spread of 0.29 eV. By axis, it is first reached at 2.67 eV along a, 2.96 eV along b and 2.69 eV along c.", "Up to 9 eV, the mean ε₂, smoothed, has peaks of 4.3 at 3.5 eV and 3.8 at 7.0 eV.", "Light of 589 nm lies above the direct gap, so the index there is the real part of a complex one, which we haven't tested and which can change fast with the wavelength. The mean index rises by 0.2022 from 656 to 486 nm, for an Abbe number of 6.8, which doesn't count, since the crystal absorbs at or near those wavelengths.", "Sunlight (AM1.5G) offers 16.6 mA/cm² above the band gap of 1.92 eV, of which a film 500 nm thick on a mirror, with no reflection at its front, absorbs 4.6. With only the radiative loss of a perfect absorber with that gap, a film's efficiency would be 6.7%. That is as uncertain as the absorption near the edge.", "The shift exceeds the gap that it corrects, so the strength of the absorption near the edge is uncertain. Where that absorption is strong, the index is uncertain too, even at long wavelengths. In a magnet one shift for all transitions is crude, and those within an ion's own shell, which colour many such crystals, are missing.", "The remaining notes are on the crystal's structure and ground state.", "The crystal lies 7 meV per atom above another structure of this formula, a measured one (COD 2011820) in space group P6_3cm."]}, "run_times": {"this_property": ["HSE06 single point with band energies (20 atoms, 36 k-points, bands at 3 k-points, spin-polarised): 3.8 min on 16 vCPUs (AMD EPYC).", "r²SCAN+U single point with independent-particle optics, 2 runs (20 atoms, 192 k-points, spin-polarised): 37 s (1 k-point for the optics, 66 empty bands) and 7.1 min (93 empty bands) on 16 vCPUs (AMD EPYC).", "Together these used 3.1 vCPU-hours."]}}